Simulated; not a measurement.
{"formula": "Li2Ag(CO3)2", "space_group": "P-1", "property": "electric field gradients and quadrupole couplings", "method": {"name": "r²SCAN", "program": "dft", "known_error": "In our tests on 74 crystals, none a known magnet or with a U, 83 quadrupole couplings lay typically 10% from the measured ones, but small ones can be far off, and in four salts with nearly degenerate d orbitals Fe's Mössbauer splittings were mostly 1.6 to 3 times too large."}, "notes": ["The gradients are for atoms at rest. Vzz is the tensor's principal value of largest size. A coupling is the size of eQVzz/h, for the isotope's tabulated quadrupole moment Q (Stone, IAEA, INDC(NDS)-0833, 2021). A site's number counts its element's sites in the structure's order.", "The gradients are those of the magnetic state, whose order, uneven filling of the orbitals or slight distortion can give a site a gradient or an asymmetry that the structure's symmetry forbids. Where it makes a site's atoms differ, the largest is given. An NQR line leaves out the hyperfine field of that order, which would split it.", "The remaining notes are on the crystal's structure and ground state.", "r²SCAN can choose the wrong magnetic order, or give one to a crystal that really has none."], "caution": "Some of these results are doubtful; see the notes after them.", "values": {"sites": {"Li": {"Vzz_1e21_V_per_m2": 0.074, "asymmetry": 0.98, "isotope": "7Li", "quadrupole_coupling_size_MHz": 0.072, "highest_NQR_line_MHz": 0.041}, "Ag": {"Vzz_1e21_V_per_m2": -5.62, "asymmetry": 0.23}, "C": {"Vzz_1e21_V_per_m2": 2.95, "asymmetry": 0.16}, "O1": {"Vzz_1e21_V_per_m2": 11.8, "asymmetry": 0.55, "isotope": "17O", "quadrupole_coupling_size_MHz": 7.3, "highest_NQR_line_MHz": 2.08}, "O2": {"Vzz_1e21_V_per_m2": 11.9, "asymmetry": 0.99, "isotope": "17O", "quadrupole_coupling_size_MHz": 7.39, "highest_NQR_line_MHz": 1.96}, "O3": {"Vzz_1e21_V_per_m2": -12.0, "asymmetry": 1.0, "isotope": "17O", "quadrupole_coupling_size_MHz": 7.42, "highest_NQR_line_MHz": 1.97}}}, "structure": {"cell": {"a": 4.785, "b": 4.951, "c": 5.837, "alpha": 77.01, "beta": 83.84, "gamma": 61.64}, "sites": [["Li", "2i", 0.2914, 0.463, 0.6486], ["Ag", "1a", 0, 0, 0], ["C", "2i", 0.3624, 0.2162, 0.2527], ["O", "2i", 0.0877, 0.2334, 0.233], ["O", "2i", 0.373, 0.4459, 0.3078], ["O", "2i", 0.3856, 0.0335, 0.7788]], "relaxed_in": "r²SCAN", "starting_structure": "a calculated one from the Alexandria database"}, "ground_state": {"method": "r²SCAN", "program": "dft", "energy_above_hull_meV_per_atom": 9, "magnetic_order": "antiferromagnetic", "kind_of_order_is_decided_in_this_method": false}, "notes_on_the_results": {"notes": ["Where the asymmetry is near 1, Vzz's sign and axis say little.", "The remaining notes are on the crystal's structure and ground state.", "The magnetic order is undecided, since the lowest states are too close to rank with confidence.", "The gap depends on the order: in r²SCAN and on the same k-points, another state, with a net moment of 1.0 μB per formula unit, has a gap that is 0.09 eV narrower.", "Without a U, the gap in r²SCAN of a compound with moments on an open d shell can be several times too narrow."]}, "run_times": {"this_property": ["r²SCAN single point with electric field gradients (22 atoms, 192 k-points, spin-polarised): 34 s on 16 vCPUs (Intel Xeon)."]}}